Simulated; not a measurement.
{"formula": "Hf3ZrO8", "space_group": "P1", "property": "surface energy and band edges", "of": {"face": "(0 0 1)", "terminations": ["O, with O at 0.53 Å, Hf at 1.04 Å, Hf at 1.38 Å, O at 1.93 Å, O at 2.43 Å, O at 2.62 Å, O at 3.15 Å and Hf at 3.67 Å beneath it as cut", "O, with O at 0.51 Å and Zr at 1.06 Å beneath it as cut"]}, "method": {"name": "r²SCAN on a slab", "program": "dft"}, "notes": ["The cut parts a slightly buckled plane of atoms, and a face that ends in the whole plane can have very different values.", "The cut breaks 15.7 Hf–O (2.13 to 2.25 Å) and 7.8 Zr–O (2.15 to 2.26 Å) bonds per nm², for the two new faces together.", "The slab's two sides differ, so its energy and stress are their means, and any pair of numbers is in the order of the terminations.", "The slab is bare and stoichiometric. A learned potential (PET-OMat) chose its cut.", "The values leave out spin–orbit coupling.", "The remaining notes are on the crystal's structure and ground state.", "The gap in r²SCAN is typically 20 to 30% too narrow, by our tests."], "caution": "Some of these results are doubtful; see the notes after them.", "values": {"mean_surface_energy_J_per_m2": null, "ionisation_energy_eV": null, "electron_affinity_eV": null}, "structure": {"cell": {"a": 5.041, "b": 5.069, "c": 5.256, "alpha": 90.09, "beta": 90.01, "gamma": 90.15}, "sites": [["Hf", "1a", 0, 0, 0], ["Hf", "1a", 0, 0.5007, 0.4353], ["Hf", "1a", 0.5346, 0.5004, 0.9356], ["Zr", "1a", 0.5329, 0.0008, 0.4989], ["O", "1a", 0.1954, 0.1417, 0.3358], ["O", "1a", 0.2008, 0.6429, 0.1035], ["O", "1a", 0.3369, 0.1406, 0.8374], ["O", "1a", 0.3373, 0.6371, 0.6027], ["O", "1a", 0.7301, 0.2514, 0.1981], ["O", "1a", 0.7312, 0.7498, 0.2353], ["O", "1a", 0.8069, 0.2504, 0.7001], ["O", "1a", 0.8076, 0.7491, 0.7367]], "relaxed_in": "r²SCAN", "starting_structure": "an ordered model of a disordered alloy, made by putting other elements into a structure from the Materials Project or the Crystallography Open Database and relaxing it with the learned potential PET-OMat", "slab": {"atoms": 36, "thickness_A": 15.8, "surface_cell": {"a": 5.04, "b": 5.07, "gamma": 90.1}}}, "ground_state": {"method": "r²SCAN", "program": "dft", "energy_above_hull_meV_per_atom": 20, "magnetic_order": "none"}, "notes_on_the_results": {"notes": ["As cut, the slab has an electric field inside, from a polar cut or from charge that passes between its sides, and it wasn't relaxed. Another termination of this face needn't have one. Such a field tilts a slab's levels, and makes its energy depend on its thickness. So its figures are unreliable, and none is given as a value."], "on_the_method": {"known_error": "None applies, since it gives no value."}}, "run_times": {"this_property": ["The learned potential PET-OMat, first guess at the structure, which DFT may not use (12 atoms): 9 s on 4 vCPUs (Intel Xeon).", "The learned potential PET-OMat, screening and relaxations of candidate slabs, 6 runs (at most 128 atoms): from 92 s (1 face) to 3.4 min (12 faces) on 16 vCPUs, summing to 12 min.", "r²SCAN single point, 24 runs: from 20 s (36 atoms, 16 k-points, cell with vacuum) to 17 min (144 atoms, 40 k-points, cell with vacuum) on 16 vCPUs (AMD EPYC), summing to 84 min.", "r²SCAN single point, 10 runs: from 10 s (12 atoms, 80 k-points) to 55 s (24 atoms, 54 k-points) on 4 vCPUs, summing to 3.6 min.", "r²SCAN relaxation in a fixed cell, 2 runs (12 k-points, cell with vacuum): 30 s (36 atoms, 6 steps) and 85 s (60 atoms, 8 steps) on 16 vCPUs (AMD EPYC).", "r²SCAN single point with band energies (60 atoms, 12 k-points, bands at 29 k-points, cell with vacuum): 79 s on 16 vCPUs (AMD EPYC).", "r²SCAN single point with band energies, 2 runs (12 atoms, bands at 1 k-point): 8 s (36 k-points) and 9 s (48 k-points) on 4 vCPUs (AMD EPYC).", "HSE06 single point with band energies (12 atoms, 36 k-points, bands at 2 k-points): 36 s on 16 vCPUs (AMD EPYC).", "HSE06 single point (36 atoms, 6 k-points, cell with vacuum): 8.5 min on 16 vCPUs (AMD EPYC).", "Together these used 29 vCPU-hours.", "These runs were for 10 cuts of its faces together."]}}